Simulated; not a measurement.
{"formula": "Ba2P2S6", "space_group": "P2_1/c", "property": "lattice thermal conductivity", "of": {"temperature_K": 300}, "method": {"name": "the phonons' Boltzmann equation with three-phonon, four-phonon and isotope scattering, and wave-like tunnelling between branches, on forces from r²SCAN+rVV10", "program": "The DFT code, phono3py 4.13 and FourPhonon 1.3, with our own scripts for the force constants", "known_error": "In our test of r²SCAN near 300 K on 44 crystals that are bonded in three dimensions, it lay typically 13% above single crystals' measured values and 50% above polycrystals', and one in ten was off by a factor of 2."}, "notes": ["The conductivity is a mean over directions, for the perfect lattice as it is at 0 K, whether or not that survives to this temperature.", "The force constants were fitted to the forces in 70 randomly displaced supercells, with Born charges found by perturbation theory with r²SCAN.", "The strongest bonds set the cubic forces' share, which says little of a loosely held atom.", "The carriers' medians are weighted by the heat that each mode carries, and that of the free path needn't be the product of the other two. These medians follow whichever modes still carry the heat, so more scattering can raise them.", "Branches are counted from the lowest at each wavevector.", "The phonons' mesh has 315 wavevectors, and a listed mode's share of the heat is that of all its equivalent wavevectors together. The modes nearest Γ also stand for the longer waves that the mesh misses, so their shares, and those of the lowest frequencies, depend on the mesh.", "Tunnelling between branches is in the conductivity, and is left out of the shares of the heat and of the medians.", "The grains' walls are taken to scatter every phonon. The values by axis within one grain have the bulk crystal's tunnelling.", "An element's sites are numbered in the order in which the structure lists them.", "Wavevectors q are in the reciprocal axes of the conventional cell.", "The remaining notes are on the crystal's structure and ground state.", "The gap in r²SCAN+rVV10 is typically 20 to 30% too narrow, by our tests."], "values": {"conductivity_W_per_m_K": 1.4, "conductivity_by_axis_W_per_m_K": {"a": 1.4, "b": 1.1, "c": 1.8}, "principal_conductivities_W_per_m_K": [1.1, 1.3, 1.8], "isotopically_pure_conductivity_W_per_m_K": 1.4, "conductivity_in_100_nm_grains_W_per_m_K": 0.96, "conductivity_by_axis_within_one_100_nm_grain_W_per_m_K": {"a": 0.96, "b": 0.72, "c": 1.2}, "frequency_below_which_heat_is_carried_in_100_nm_grains_cm-1": {"50%": 35, "90%": 81}, "percent_of_heat_by_the_lowest_three_branches_in_100_nm_grains": 74, "lattice_thermal_diffusivity_mm2_per_s": 1.0, "isochoric_heat_capacity_MJ_per_m3_K": 1.41, "heat_carriers": {"median_free_path_nm": 40, "median_speed_km_per_s": 1.9, "median_lifetime_ps": 18, "percent_of_heat_capacity_that_carries_half_the_heat": 0.45}, "frequency_below_which_heat_is_carried_cm-1": {"50%": 28, "90%": 66}, "percent_of_heat_by_frequency_cm-1": {"0 to 20": 28, "20 to 40": 46, "40 to 60": 15, "60 to 80": 5, "80 to 100": 2, "100 to 120": 1, "over 120": 4}, "percent_of_heat_by_branch": {"1": 32, "2": 26, "3": 25, "4": 4, "5": 2, "6": 1, "7 to 60": 10}, "modes_that_carry_the_most_heat": [{"branch": 3, "at": "q = (0, 0, 1/5)", "equivalent_wavevectors": 2, "frequency_cm-1": 27, "speed_km_per_s": 3.9, "lifetime_ps": 43, "percent_of_heat": 4.5}, {"branch": 1, "at": "q = (0, 1/7, 0)", "equivalent_wavevectors": 2, "frequency_cm-1": 11, "speed_km_per_s": 1.7, "lifetime_ps": 210, "percent_of_heat": 4.5}, {"branch": 1, "at": "q = (1/9, 0, 0)", "equivalent_wavevectors": 2, "frequency_cm-1": 12, "speed_km_per_s": 1.8, "lifetime_ps": 160, "percent_of_heat": 3.4}, {"branch": 3, "at": "q = (1/9, 0, −1/5)", "equivalent_wavevectors": 2, "frequency_cm-1": 27, "speed_km_per_s": 4.2, "lifetime_ps": 25, "percent_of_heat": 2.9}, {"branch": 3, "at": "q = (0, 1/7, 0)", "equivalent_wavevectors": 2, "frequency_cm-1": 18, "speed_km_per_s": 2.6, "lifetime_ps": 53, "percent_of_heat": 2.6}, {"branch": 3, "at": "q = (1/9, 1/7, 0)", "equivalent_wavevectors": 4, "frequency_cm-1": 32, "speed_km_per_s": 3.3, "lifetime_ps": 19, "percent_of_heat": 2.5}, {"branch": 2, "at": "q = (1/9, 0, −1/5)", "equivalent_wavevectors": 2, "frequency_cm-1": 15, "speed_km_per_s": 2.5, "lifetime_ps": 58, "percent_of_heat": 2.4}, {"branch": 3, "at": "q = (0, 1/7, 1/5)", "equivalent_wavevectors": 4, "frequency_cm-1": 36, "speed_km_per_s": 3.2, "lifetime_ps": 19, "percent_of_heat": 2.3}], "heat_capacity_weighted_anharmonic_linewidth_percent_of_frequency": 2.3, "cubic_forces_at_classical_thermal_displacements_percent_of_harmonic": 16, "four_phonon_percent_of_heat_carrying_phonons_scattering": 7, "tunnelling_percent_of_conductivity": 7}, "structure": {"cell": {"a": 6.738, "b": 7.568, "c": 11.951, "beta": 123.17}, "sites": [["Ba", "4e", 0.2103, 0.0932, 0.2497], ["P", "4e", 0.1067, 0.6154, 0.061], ["S", "4e", 0.1369, 0.2054, 0.9622], ["S", "4e", 0.283, 0.7023, 0.9784], ["S", "4e", 0.3136, 0.5265, 0.2508]], "relaxed_in": "r²SCAN+rVV10", "starting_structure": "a measured one from the Crystallography Open Database"}, "ground_state": {"method": "r²SCAN+rVV10", "program": "dft", "energy_above_hull_meV_per_atom": 0, "magnetic_order": "none"}, "notes_on_the_results": {"notes": ["The direction of the lowest principal value lies along b.", "The conductivity would be 8% higher without four-phonon scattering, and unchanged in the relaxation-time approximation.", "Our own correction for the longest sound waves, which phono3py's mesh samples poorly, gives 18% of the conductivity.", "Tunnelling isn't calculated again for the mean values without four-phonon scattering, with one isotope of each element and in grains, but is held at 0.10 W/(m K).", "By the fitted force constants, the lowest optical mode at Γ is 51 cm⁻¹, with 78% of its kinetic energy on Ba and 20% on S; and the lowest mode of the waves that double the cell, at q = (1/2, 0, 0), is 33 cm⁻¹, moving the atoms mostly along b, with 58% of its kinetic energy on Ba, 32% on S (14% on S1 and 10% on S3) and 11% on P. Under 40 cm⁻¹ the fit can be off by tens of cm⁻¹, and can hide a weak instability.", "A separate calculation of its harmonic spectrum, by frozen waves, found no imaginary mode at its own wavevectors."]}, "run_times": {"this_property": ["Drawing of randomly displaced supercells: 2 s on 4 vCPUs (AMD EPYC).", "r²SCAN+rVV10 single point, 74 runs: from 8 s (60 atoms, 6 k-points) to 39 s (100 atoms, 9 k-points) on 16 vCPUs, summing to 22 min.", "r²SCAN DFPT permittivity and Born charges with their ground state (20 atoms, 24 k-points, further k-points of its own for the field's response): 24 s on 16 vCPUs (AMD EPYC).", "phono3py and FourPhonon, phonon Boltzmann transport with three-phonon scattering and randomly sampled four-phonon processes, after a fit of force constants to given forces (20 atoms, 315 three-phonon q-points): 4.7 min on 16 vCPUs (Intel Xeon).", "Together these used 7.3 vCPU-hours."]}}